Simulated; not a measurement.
{"property": "formation energy and charge levels of a defect in a 2D semiconductor or insulator", "host": "monolayer PtS₂ (1T)", "formula": "PtS2", "defect": "O on a site of S", "symbol": "O_S", "series": ["Atoms on a site of S, in monolayer PtS₂, with what is put in changing", "Monolayers with O on the site of an anion, with the host changing"], "method": "Plane-wave PAW DFT in our DFT code, on a free-standing monolayer that repeats only in its plane, with no symmetry and no vibrations. r²SCAN+rVV10 made 60 rough relaxations in a cell of 36 sites at one k-point, from different sites, remade bonds, random moves and net spins, and from the lowest neutral shapes among 120 relaxations in the learned potential PET-MAD and in another. r²SCAN+rVV10 relaxed the lowest few at each charge in the main cell of 75 sites at Γ, and HSE06, which has no dispersion here, relaxed the lowest few of those, and each charge's shape at the next. r²SCAN+rVV10 also tried HSE06's lowest. rev-vdW-DF2 relaxed only r²SCAN+rVV10's lowest, or failing that HSE06's. Each of these three functionals has its own lattice, which is held. Forces were brought under 0.025 eV/Å. The charges from −2 to +2 were tried. The screened hybrid is a single point on HSE06's structure. It is r²SCAN with a share of exact exchange that follows the sheet's calculated screening, from 7% at short range to 100% at long range. Spin–orbit coupling is only in the values that name it, which are single points with any moment along the normal. Each listed charge's lowest state in the main cell was tested by our DFT code's search for lower electronic states. A charged cell is corrected to a lone defect by our own form of the dielectric-slab correction (after Komsa and others, Phys. Rev. X 4, 031044), with r²SCAN+rVV10's static polarisabilities and the far atoms' potentials.", "lab_check_and_known_error": "This kind missed its lab check for levels, sites and ionisation energies, and passed it for the type of doping. The levels were measured by tunnelling in Mo and W dichalcogenides on substrates, while these sheets are free, and are themselves uncertain by 0.1 to 0.35 eV. With spin–orbit shifts added, HSE06's one-electron levels missed 21 measured depths by 0.30 eV on average (14% of the gap, against a mark of 10%), mostly by being shallower, and ordered 87% of clearly different pairs rightly. Its charge transition levels missed 12 by 0.29 eV (15%), the screened hybrid's by 0.27 (14%), and both ordered only 55% rightly. HSE06 had the measured type of doping in 24 of 26 cases, and the site, shape or spin in 10 of 14, some of them measured on thicker crystals, and two hosts' ionisation energies missed by 3% on average. Before doubtful measurements were set aside those were 25 of 29, 10 of 15 and, for three hosts, 6%. No formation energy was checked against a measurement. In r²SCAN+rVV10, and mostly in Mo and W dichalcogenides, a cell about twice as large moved formation energies and levels by 0.02 eV on average (under 1% of the mean energy or gap), though a shallow carrier's can move by 0.2. In that functional VASP repeated 49 formation energies to 0.02 eV on average (0.7% of their mean size), and 99 levels to under 0.01 eV (0.3% of the gap). In 59 cases from across this kind, a search with three times the starts found an HSE06 state that was over 0.1 eV lower (4% of a typical gap) at 10 of 195 charges, by up to 0.85 eV, though at none in a Mo or W dichalcogenide.", "definitions": "A defect counts as named while its guests stay near their sites and no other atom leaves its own by most of a bond. Other defects of the same atoms, such as swaps, weren't searched in full. Charge transition levels are thermodynamic, between the lowest shapes and spins found at each charge, and include the weakly screened energy of charging a sheet in vacuum. Of the band gaps, only the screened hybrid's and G₀W₀'s have that energy too, so a level just beyond another method's edge (a negative depth) can be inside a free sheet's gap. The screened hybrid's depths can be a few tenths of an eV too large, as its gap is mostly wider than G₀W₀'s and lacks spin–orbit coupling. A substrate or a dielectric would narrow the gap, and make donors and acceptors shallower. A carrier spreads over the cell if its mean weight on the outer half of the atoms is over 60% of that on all. A charge that is only such a carrier isn't counted, and a method that doesn't hold a charge has no value for its levels. A defect that is positive at mid-gap acts as a donor, and one that is negative as an acceptor, while a neutral one may still be a deep trap. There two charges are given where a level lies within 0.1 eV, and a neutral defect's spread carrier counts as given up. The screening length is 2π times the in-plane polarisability. One-electron levels are Kohn–Sham eigenvalues above that method's valence band, aligned by the far atoms with no charge correction. They're among the ten bands on either side of the last filled one, less those that spread over the cell. Without spin or spin–orbit coupling each holds two electrons. HSE06's solid reservoirs have r²SCAN+rVV10's cells, which are scaled to its own minimum unless they hold layers, chains or molecules. In a limit that is rich in one of the host's elements, the monolayer sets the other's, and no further compound is considered. A method in which the monolayer is unstable against its elements has no such limits. Heights count from the bent sheet, and nearest atoms are in Å from the defect's middle, with z along the normal. Moments are Hirshfeld's. A small v is a vacancy.", "notes": ["HSE06 suits metals poorly, so its formation energies that rest on metallic Pt are less sure, though the levels don't rest on that. In HSE06, r²SCAN+rVV10 and rev-vdW-DF2 that metal has a cohesion of about 4.9, 6.1 and 5.9 eV an atom.", "At the charge +2, HSE06 didn't hold a further hole at the defect.", "In HSE06 the level to the charge -2 lies well inside the conduction band, and isn't listed.", "In the screened hybrid the charge +1 is stable over less than 0.15 eV, which is within the method's error.", "In the screened hybrid the charge -1 is stable over less than 0.15 eV, which is within the method's error."], "host_values": {"lattice_constants_Å": {"HSE06": [3.525], "r²SCAN+rVV10": [3.524], "rev-vdW-DF2": [3.551]}, "bonds_in_HSE06_Å": {"Pt–S": [2.38]}, "band_gap_eV": {"HSE06": 2.69, "screened hybrid": 3.16, "r²SCAN+rVV10": 2.06, "rev-vdW-DF2": 1.76, "r²SCAN+rVV10 with spin–orbit coupling": 2.02, "G₀W₀ from r²SCAN, on HSE06's structure": 3.03}, "valence_band_from_the_vacuum_eV": {"HSE06": -7.02, "screened hybrid": -7.26, "r²SCAN+rVV10": -6.68, "rev-vdW-DF2": -6.56, "r²SCAN+rVV10 with spin–orbit coupling": -6.6}, "static_screening_length_in_r²SCAN+rVV10_Å": 37.1, "carriers_trapped_by_the_perfect_sheet": {"about": "In the same cells and methods, the sheet with no defect was searched for a pair of holes or of electrons that traps itself, from joined atoms and broken bonds, and in HSE06 for a single carrier, from a few distortions. A positive depth means that they are lower trapped than in the band, and a negative one that the state is metastable. No barrier to trapping was calculated, and none of this was checked against a measurement.", "states": [{"carriers": "an electron", "structure_in_HSE06": "No bond is made or broken. The largest moment is 0.37 μB, on Pt.", "transition": "(0/-1)", "below_the_conduction_band_eV": {"HSE06": -0.29, "screened hybrid": 0.0}}, {"carriers": "a hole", "structure_in_HSE06": "No bond is made or broken. The largest moment is 0.27 μB, on S.", "transition": "(+1/0)", "above_the_valence_band_eV": {"HSE06": -0.38}}]}, "formation_energy_eV_per_formula_unit": {"HSE06": -1.43, "r²SCAN+rVV10": -1.1, "rev-vdW-DF2": -0.99}}, "formation_energy_when_neutral_eV": {"from O₂ gas and α-S": {"HSE06": 0.41, "r²SCAN+rVV10": 0.05, "rev-vdW-DF2": -0.01}, "on the two limits": "They are lower bounds, since a guest's own compounds with the host's elements may form first, which can raise them by several eV.", "Pt-rich, with O from O₂ gas": {"HSE06": -0.31, "r²SCAN+rVV10": -0.5, "rev-vdW-DF2": -0.51}, "S-rich, with O from O₂ gas": {"HSE06": 0.41, "r²SCAN+rVV10": 0.05, "rev-vdW-DF2": -0.01}}, "charge_with_the_Fermi_level_at_mid_gap": {"HSE06": "0", "screened hybrid": "0", "r²SCAN+rVV10": "0", "rev-vdW-DF2": "0"}, "charges_stable_within_the_gap": {"HSE06": [0], "screened hybrid": [1, 0, -1]}, "charge_transition_levels": [{"transition": "(+1/0)", "from_the_vacuum_eV": {"HSE06": -7.26, "screened hybrid": -7.16}, "above_the_valence_band_eV": {"HSE06": -0.25, "screened hybrid": 0.1}, "below_the_conduction_band_eV": {"HSE06": 2.93, "screened hybrid": 3.06}, "notes_on_the_results": {"caution": ["In HSE06 the perfect sheet's own level for trapped holes is deeper than this one or within 0.2 eV of it, so in this step the defect holds them little better, if at all."]}}, {"transition": "(0/-1)", "from_the_vacuum_eV": {"HSE06": -4.16, "screened hybrid": -4.28, "r²SCAN+rVV10": -4.34, "rev-vdW-DF2": -4.48, "r²SCAN+rVV10 with spin–orbit coupling": -4.32}, "above_the_valence_band_eV": {"HSE06": 2.86, "screened hybrid": 2.98, "r²SCAN+rVV10": 2.34, "rev-vdW-DF2": 2.08, "r²SCAN+rVV10 with spin–orbit coupling": 2.28}, "below_the_conduction_band_eV": {"HSE06": -0.17, "screened hybrid": 0.18, "r²SCAN+rVV10": -0.27, "rev-vdW-DF2": -0.32, "r²SCAN+rVV10 with spin–orbit coupling": -0.26}, "notes_on_the_results": {"caution": ["In HSE06 and the screened hybrid the perfect sheet's own level for trapped electrons is deeper than this one or within 0.2 eV of it, so in this step the defect holds them little better, if at all."]}}], "agreement_of_the_methods": "HSE06, r²SCAN+rVV10 and rev-vdW-DF2 disagree on the sign of the formation energy from the elements, and span 0.42 eV, or 102% of the largest. HSE06, screened hybrid, r²SCAN+rVV10 and rev-vdW-DF2 agree on its charge at mid-gap. From the vacuum, the 2 functionals' (+1/0) levels span 0.10 eV, or 4% of HSE06's gap. From the vacuum, the 4 functionals' (0/-1) levels span 0.32 eV, or 12% of HSE06's gap.", "states": [{"charge": 1, "method": "HSE06", "net_spin_μB": 1, "structure": "One O lies 0.53 Å inwards from a site of S, with 3 Pt at 2.12 Å.", "largest_moments_μB": ["O 0.56", "Pt 0.05", "Pt 0.05", "Pt 0.05"], "Bader_charges_e": ["O -0.71"], "one_electron_levels_in_the_gap_eV": {"HSE06": ["2.30: up, empty, 51% on S, 43% on Pt, 6% on O", "0.50: down, empty, 43% on O, 34% on S, 24% on Pt", "2.43: down, empty, 50% on S, 41% on Pt, 9% on O"]}, "charge_correction_eV": 0.78, "nearest_atoms": ["O 0.00 0.00 0.64", "Pt 0.00 -1.99 -0.10", "Pt -1.72 0.99 -0.10", "Pt 1.72 0.99 -0.10", "S 1.80 -1.04 -1.34", "S 0.00 2.08 -1.34", "S -1.80 -1.04 -1.34", "S 3.46 0.00 1.18", "S 1.73 3.00 1.18", "S -1.73 -3.00 1.18", "S -1.73 3.00 1.18", "S 1.73 -3.00 1.18", "S -3.46 0.00 1.18"]}, {"charge": 0, "method": "HSE06", "net_spin_μB": 0, "structure": "One O lies 0.45 Å inwards from a site of S, with 3 Pt at 2.13 Å.", "Bader_charges_e": ["O -0.89"], "one_electron_levels_in_the_gap_eV": {"HSE06": ["2.65: empty, 53% on S, 42% on Pt, 6% on O"], "r²SCAN+rVV10 with spin–orbit coupling": ["0.01 (×2): filled", "1.93 (×2): empty"]}, "nearest_atoms": ["O 0.00 0.00 0.70", "Pt 0.00 -1.96 -0.14", "Pt -1.70 0.98 -0.14", "Pt 1.70 0.98 -0.14", "S 1.79 -1.03 -1.38", "S 0.00 2.06 -1.38", "S -1.79 -1.03 -1.38", "S 1.73 -2.97 1.15", "S 3.44 -0.01 1.15", "S 1.71 2.99 1.15", "S -1.73 -2.97 1.15", "S -3.44 -0.01 1.15", "S -1.71 2.99 1.15"]}, {"charge": -1, "method": "HSE06", "net_spin_μB": 1, "structure": "One O lies 0.47 Å inwards from a site of S, with 3 Pt at 2.15 Å.", "largest_moments_μB": ["Pt 0.14", "Pt 0.14", "Pt 0.13", "S 0.06", "S 0.06", "S 0.06"], "Bader_charges_e": ["O -0.87"], "one_electron_levels_in_the_gap_eV": {"HSE06": ["0.01: up, filled, 52% on S, 27% on Pt, 21% on O", "2.25: up, filled, 49% on S, 42% on Pt, 8% on O", "0.16: down, filled, 41% on S, 34% on O, 25% on Pt"], "r²SCAN+rVV10 with spin–orbit coupling": ["0.07 (×2): filled", "0.15: filled", "0.22: filled", "1.86: filled", "2.01: empty"]}, "charge_correction_eV": 0.8, "nearest_atoms": ["O 0.00 0.00 0.68", "Pt 0.00 -1.99 -0.13", "Pt 1.73 1.00 -0.13", "Pt -1.73 1.00 -0.13", "S 0.00 2.05 -1.34", "S 1.78 -1.03 -1.34", "S -1.78 -1.03 -1.34", "S -1.74 -2.99 1.16", "S -1.72 3.00 1.16", "S 1.74 -2.99 1.16", "S 3.46 -0.01 1.16", "S 1.72 3.00 1.16", "S -3.46 -0.01 1.16"]}], "run_times": ["r²SCAN+rVV10 single point in our DFT code (36 atoms): 13 s on 4 vCPUs (AMD EPYC).", "r²SCAN+rVV10 rough relaxations of the search, up to eight in turn, in our DFT code, 13 runs (36 atoms): 39 to 522 s each on 4 vCPUs (AMD EPYC, Intel Xeon).", "relaxations with a learned potential, and not DFT (36 atoms): 14 s on one shared H100.", "relaxations with the learned potential PET-MAD, and not DFT (36 atoms): 66 s on 16 vCPUs (AMD EPYC).", "r²SCAN+rVV10 single point in our DFT code, 5 runs (75 atoms): 23 to 86 s each on 16 vCPUs (AMD EPYC, Intel Xeon).", "r²SCAN+rVV10 relaxation in our DFT code, 6 runs (75 atoms): 40 to 130 s each on 16 vCPUs (AMD EPYC, Intel Xeon).", "HSE06 single point in our DFT code (75 atoms): 15 s on one H200.", "HSE06 relaxation in our DFT code, 4 runs (75 atoms): 15 to 17 s each on one H200.", "HSE06 relaxation in our DFT code, 2 runs (75 atoms): 115 to 331 s each on 16 vCPUs (AMD EPYC).", "HSE06 search for a lower electronic state in our DFT code, 3 runs (75 atoms): 27 to 34 s each on one H200.", "screened hybrid single point in our DFT code (75 atoms): 20 s on one H200.", "screened hybrid single point with a search for a lower electronic state in our DFT code, 3 runs (75 atoms): 32 to 60 s each on one H200.", "rev-vdW-DF2 single point in our DFT code (75 atoms): 38 s on 16 vCPUs (AMD EPYC).", "rev-vdW-DF2 relaxation with a search for a lower electronic state in our DFT code, 4 runs (75 atoms): 48 to 152 s each on 16 vCPUs (AMD EPYC).", "r²SCAN+rVV10 search for a lower electronic state in our DFT code, 3 runs (75 atoms): 163 to 407 s each on 16 vCPUs (AMD EPYC, Intel Xeon).", "r²SCAN+rVV10 spin–orbit single point in our DFT code (75 atoms): 12 s on one H200.", "r²SCAN+rVV10 spin–orbit single point with a search for a lower electronic state in our DFT code, 2 runs (75 atoms): 15 to 19 s each on one H200.", "HSE06 search for a lower electronic state in our DFT code (75 atoms): 1,517 s on 32 vCPUs (AMD EPYC).", "screened hybrid single point with a search for a lower electronic state in our DFT code (75 atoms): 1,335 s on 32 vCPUs (Intel Xeon).", "r²SCAN+rVV10 spin–orbit single point with a search for a lower electronic state in our DFT code (75 atoms): 190 s on 32 vCPUs (Intel Xeon)."]}